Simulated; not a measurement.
{"formula": "CoPd3Cu2", "space_group": "P4/mmm", "property": "surface energy and work function", "of": {"face": "(0 0 1)", "terminations": ["Pd, with Cu at 1.74 Å, Pd at 3.52 Å and Co at 5.28 Å beneath it as cut", "Cu, with Pd at 1.78 Å and Co at 3.54 Å beneath it as cut"]}, "method": {"name": "r²SCAN on a slab", "program": "dft", "known_error": "In our r²SCAN tests on four faces of Fe and Ni, work functions were 0.25 to 1.0 eV too low, and Fe's mean surface energy matched measurement; other magnets' are untested."}, "notes": ["The slab was started in the crystal's magnetic order, and no other was tried at the face.", "The surface stress is rough: in our test on one face of a metal, it went from 0.8 to 1.9 N/m with the mesh and the thickness.", "The moments are sizes, for each element's outermost atoms, however deep those lie. Each is within a sphere whose radius is about 0.4 of its atom's shortest bond, so a change in that bond at the face changes the value by that alone.", "The cut breaks 53.1 Pd–Cu (2.61 Å) bonds per nm², for the two new faces together.", "The slab's two sides differ, so its energy and stress are their means, and any pair of numbers is in the order of the terminations.", "The slab is bare and stoichiometric. A learned potential (PET-OMat) chose its cut and starting positions, from which r²SCAN relaxed it, with its middle held. A reconstruction may have been missed, and no other thickness was tried.", "The remaining notes are on the crystal's structure and ground state.", "r²SCAN puts the magnetic metals Cr, Fe and Co too low in energy beside many of their compounds, so one that has been made can seem unstable, most of all where that element is among its competing phases.", "r²SCAN can give a metal moments that are too large, or that the real one lacks, and can choose the wrong order."], "caution": "Some of these results are doubtful; see the notes after them.", "values": {"mean_surface_energy_J_per_m2": 1.83, "work_function_eV": [5.05, 4.43], "mean_tensile_surface_stress_averaged_over_directions_N_per_m": 0.8, "outer_atoms_move_out_from_slab_middle_A": [{"Pd": -0.04}, {"Cu": -0.09}], "moment_within_spheres_of_topmost_atoms_μB": [{"Co": 2.29}, {"Co": 2.28}], "their_moment_within_spheres_in_the_crystal_μB": [{"Co": 2.26}, {"Co": 2.26}]}, "structure": {"cell": {"a": 2.745, "c": 10.565}, "sites": [["Co", "1a", 0, 0, 0], ["Pd", "1d", 0.5, 0.5, 0.5], ["Pd", "2h", 0.5, 0.5, 0.1665], ["Cu", "2g", 0, 0, 0.3351]], "relaxed_in": "r²SCAN", "starting_structure": "a calculated one from the Alexandria database", "slab": {"atoms": 12, "thickness_A": 21.1, "surface_cell": {"a": 2.74, "b": 2.74, "gamma": 90.0}}}, "ground_state": {"method": "r²SCAN", "program": "dft", "energy_above_hull_meV_per_atom": 34, "magnetic_order": "antiferromagnetic", "kind_of_order_is_decided_in_this_method": false}, "notes_on_the_results": {"notes": ["Those differ slightly, which adds to the error of any difference between the runs, and can by itself fail a check.", "Another cut of this face gives 1.62 J/m², as the mean of its two sides.", "The remaining notes are on the crystal's structure and ground state.", "The magnetic order is undecided, since the lowest states are too close to rank with confidence."]}, "run_times": {"this_property": ["The learned potential PET-OMat, first guess at the structure, which DFT may not use (12 atoms): 8 s on 4 vCPUs (Intel Xeon).", "The learned potential PET-OMat, screening and relaxations of candidate slabs, 3 runs (at most 96 atoms): from 30 s (1 face) to 2.9 min (12 faces) on 16 vCPUs, summing to 4.3 min.", "r²SCAN relaxation in a fixed cell, 5 runs (spin-polarised, cell with vacuum): from 23 s (12 atoms, 196 k-points, 4 steps) to 14 min (48 atoms, 28 k-points, 5 steps) on 16 vCPUs, summing to 29 min.", "r²SCAN single point, 8 runs (spin-polarised): from 28 s (12 atoms, 400 k-points, cell with vacuum) to 16 min (48 atoms, 60 k-points, cell with vacuum) on 16 vCPUs, summing to 42 min.", "r²SCAN relaxation in a fixed cell (48 atoms, 28 k-points, spin-polarised, cell with vacuum, 4 steps): 43 min on 16 vCPUs (AMD EPYC).", "r²SCAN single point (48 atoms, 60 k-points, spin-polarised, cell with vacuum): 46 min on 16 vCPUs (AMD EPYC).", "Together these used 44 vCPU-hours.", "These runs were for 6 cuts of its faces together."]}}